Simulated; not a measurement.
{"formula": "BaZnGa2Sn", "space_group": "Imm2", "property": "electric field gradients and quadrupole couplings", "method": {"name": "r²SCAN", "program": "dft", "known_error": "In our tests on 74 crystals, 83 quadrupole couplings of various elements lay typically 10% from the measured ones, and within 25% four times in five, though small ones can be far off."}, "notes": ["The gradients are for atoms at rest. Vzz is the tensor's principal value of largest size. A coupling is the size of eQVzz/h, for the isotope's tabulated quadrupole moment Q (Stone, IAEA, INDC(NDS)-0833, 2021). A site's number counts its element's sites in the structure's order.", "Spin–orbit coupling is left out, which can move the gradients at and beside Sn. In our tests it moved some heavy elements' by next to nothing, and Bi's in Bi₂Se₃ by over half."], "caution": "Some of these results are doubtful; see the notes after them.", "structure": {"cell": {"a": 4.655, "b": 4.647, "c": 11.119}, "sites": [["Ba", "2a", 0, 0, 0], ["Zn", "2a", 0, 0, 0.3821], ["Ga", "2a", 0, 0, 0.6111], ["Ga", "2b", 0, 0.5, 0.2515], ["Sn", "2b", 0, 0.5, 0.7513]], "relaxed_in": "r²SCAN", "starting_structure": "a calculated one from the Alexandria database"}, "values": {"sites": {"Ba": {"Vzz_1e21_V_per_m2": 3.04, "asymmetry": 0.08, "isotope": "137Ba", "quadrupole_coupling_size_MHz": 17.4, "highest_NQR_line_MHz": 8.69}, "Zn": {"Vzz_1e21_V_per_m2": -2.01, "asymmetry": 0.37, "isotope": "67Zn", "quadrupole_coupling_size_MHz": 5.92, "highest_NQR_line_MHz": 1.73}, "Ga1": {"Vzz_1e21_V_per_m2": -3.61, "asymmetry": 0.26, "Vzz_axis": "along c (towards a neighbouring Zn)", "isotope": "69Ga", "quadrupole_coupling_size_MHz": 14.9, "highest_NQR_line_MHz": 7.54}, "Ga2": {"Vzz_1e21_V_per_m2": -8.25, "asymmetry": 0.1, "Vzz_axis": "along c", "isotope": "69Ga", "quadrupole_coupling_size_MHz": 34.1, "highest_NQR_line_MHz": 17.1}, "Sn": {"Vzz_1e21_V_per_m2": -15.0, "asymmetry": 0.35}}}, "ground_state": {"method": "r²SCAN", "program": "dft", "energy_above_hull_meV_per_atom": 37, "magnetic_order": "none"}, "notes_on_the_results": {"notes": ["By Löwdin's projections, Ga1's p orbital along the axis of Vzz holds 0.88 electrons, and the two across it 0.71 each on average; Ga2's p orbital along the axis of Vzz holds 0.87 electrons, and the two across it 0.65 each on average. These counts move charge from anions to cations, so they compare only between sites with like neighbours, and to about 0.03 electron. In our tests such counts followed large changes of a gradient, but not always those of about 10%.", "At Ba, Zn and Sn, a coarser mesh of k-points may change the gradient by up to a quarter, or by 0.04 × 10²¹ V/m² where it is small."]}, "run_times": {"this_property": ["r²SCAN single point with electric field gradients (5 atoms, 3,600 k-points): 27 s on 16 vCPUs (AMD EPYC).", "r²SCAN single point with electric field gradients (5 atoms, 1,600 k-points): 46 s on 4 vCPUs (AMD EPYC).", "r²SCAN single point (5 atoms, 864 k-points): 39 s on 4 vCPUs (AMD EPYC).", "Together these used 13 vCPU-minutes."]}}